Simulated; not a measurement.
{"formula": "Cs2NaBi", "space_group": "P6_3/mmc", "property": "spin–orbit splittings at the band edges", "method": {"name": "r²SCAN with spin–orbit coupling", "program": "dft", "known_error": "In our tests on 11 semiconductors with no atom heavier than tellurium, r²SCAN's split-off energies were typically 5% under the measured ones (in Carrier and Wei, arXiv:cond-mat/0403409), while its gaps are usually too narrow, and its spin splittings have had only one test against measurement (Sakano et al., arXiv:1205.3005)."}, "notes": ["The bands, and so the gap, were made self-consistent with spin–orbit coupling, with no atom moved.", "The crystal has an inversion, which with time reversal keeps every level twofold, so no band's spins are split.", "The remaining notes are on the crystal's structure and ground state.", "The ground state's two gaps alone don't show whether spin–orbit coupling has inverted the bands.", "Without spin–orbit coupling, the gap in r²SCAN+rVV10 of a compound of Pb, Bi or Po can be far wider than the real one, as it is in PbTe and Bi₂Te₃.", "With spin–orbit coupling a gap in r²SCAN+rVV10 is usually too narrow, unless the bands are inverted, so it needn't be nearer the real one than the gap without."], "caution": "Some of these results are doubtful; see the notes after them.", "structure": {"cell": {"a": 5.862, "c": 12.492}, "sites": [["Cs", "4f", "1/3", "2/3", 0.5855], ["Na", "2b", 0, 0, 0.25], ["Bi", "2c", "1/3", "2/3", 0.25]], "relaxed_in": "r²SCAN+rVV10", "starting_structure": "a calculated one from the Open Quantum Materials Database"}, "values": {"r²SCAN_gap_without_the_coupling_eV": 0.54, "r²SCAN_gap_with_the_coupling_eV": 0.12, "valence_top_at": "Γ", "conduction_bottom_at": "Γ", "valence_spin_splitting_meV": 0, "valence_spin_splitting_coefficient_α_eV_Å": 0, "conduction_spin_splitting_meV": 0, "conduction_spin_splitting_coefficient_α_eV_Å": 0}, "ground_state": {"method": "r²SCAN+rVV10", "program": "dft", "energy_above_hull_meV_per_atom": 0, "magnetic_order": "none"}, "notes_on_the_results": {"notes": ["In so narrow a gap the coupling may have inverted the bands, which this calculation doesn't check.", "Without the coupling, neither edge is a threefold level that lies clear of the other bands, so no split-off energy is given."]}, "run_times": {"this_property": ["r²SCAN single point, 2 runs (8 atoms): 6 s (147 k-points) and 7 s (32 k-points) on 4 vCPUs (Intel Xeon).", "r²SCAN single point with band energies, 2 runs (8 atoms, 81 k-points): 10 s (bands at 3 k-points) and 12 s (bands at 56 k-points) on 4 vCPUs.", "r²SCAN+SOC single point with band energies (8 atoms, 75 k-points, with a search for the band edges over many further k-points): 6 s on 16 vCPUs (AMD EPYC).", "Together these used 3.9 vCPU-minutes."]}}